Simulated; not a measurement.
{"formula": "Ba2Au6InSi", "space_group": "R-3m", "property": "Mössbauer parameters", "of": {"nucleus": "197Au"}, "method": {"name": "r²SCAN", "program": "dft", "known_error": "Those of linear gold(I) were 11 to 38% too small, and those of square-planar gold(III) up to 1.9 mm/s off, most of all where the measured one is near zero."}, "notes": ["Spin–orbit coupling is left out, which can move the gradients at and beside Au and In. In our tests it moved some heavy elements' by next to nothing, and Bi's in Bi₂Se₃ by over half.", "The line was fitted to shifts from −1.47 to +2.45 mm/s, so one outside that range may be further off."], "structure": {"cell": {"a": 6.785, "c": 18.81}, "sites": [["Ba", "6c", 0, 0, 0.2835], ["Au", "18h", 0.1445, 0.8555, 0.1134], ["In", "3a", 0, 0, 0], ["Si", "3b", 0, 0, 0.5]], "relaxed_in": "r²SCAN", "starting_structure": "a calculated one from the Alexandria database"}, "values": {"sites": {"Au": {"isomer_shift_mm_per_s": null, "quadrupole_splitting_mm_per_s": -2.03, "Vzz_1e21_V_per_m2": -19.1, "asymmetry": 0.11, "Vzz_axis": "towards a neighbouring Si"}}}, "ground_state": {"method": "r²SCAN", "program": "dft", "energy_above_hull_meV_per_atom": 58, "magnetic_order": "none"}, "notes_on_the_results": {"notes": ["The parameters are for atoms at rest. Velocities are for the γ ray of 77.3 keV. The splitting has the sign of eQVzz, for the ground level's tabulated quadrupole moment Q of +547 mb (Stone, IAEA, INDC(NDS)-0833, 2021).", "At Au the isomer shift comes out as +3.94 mm/s.", "By Löwdin's projections in the DFT code, Au's d orbitals hold 9.69 electrons, and dxy + dx²−y² − (dxz + dyz)/2 − dz² is +0.11, with z along the axis of Vzz. These counts move charge from anions to cations, so they compare only between sites with like neighbours, and to about 0.03 electron. A positive imbalance makes Vzz more positive, but uneven p orbitals, which aren't counted, often outweigh it.", "The isomer shift is against a source in Pt, from the density at the nucleus by a straight line that is fitted to the measured shifts of 12 sites. It misses those by nearly a fifth of their range, so the shift isn't given as a value."]}, "run_times": {"this_property": ["r²SCAN single point with electric field gradients (10 atoms, 12×12×12 k-mesh): 57 s on 4 vCPUs (Intel Xeon).", "r²SCAN single point with electric field gradients on a coarser k-mesh as a check (10 atoms, 800 k-points): 81 s on 4 vCPUs (Intel Xeon).", "r²SCAN single point (10 atoms, 432 k-points): 42 s on 4 vCPUs (AMD EPYC).", "Together these used 12 vCPU-minutes."]}}